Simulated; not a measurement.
{"formula": "Na2ZrSi2O7", "space_group": "P-1", "property": "relaxed structure and formation energy", "method": {"name": "r²SCAN", "program": "dft", "known_error": "On oxides and halides in our tests, it missed measured formation enthalpies by 0.07 eV per atom and volumes by 1% on average. Its competing phases and elements may have used any of our builds. Put on one zero, their energies agreed within 0.13 meV per atom in nine of ten, but about one magnetic run in fifty ended in another state."}, "notes": ["The hull is built from a list of measured and predicted phases of these elements, in the same method. Most of those were relaxed by a learned potential and then loosely by DFT, which in a few left the potential's cell as it was.", "In our tests the cohesive energies of 22 transition metals missed by 0.4 eV per atom on average, and a compound carries its elements' errors in proportion.", "A label such as Na1 counts that element's sites, in the structure's order.", "The formation energy is relative to bcc Na, ω-Zr (lower in r²SCAN than its usual form), diamond Si and O₂ molecules.", "Our list of phases has no other structure of this formula, so none was compared.", "The gap in r²SCAN is typically 20 to 30% too narrow, by our tests."], "structure": {"cell": {"a": 5.436, "b": 6.579, "c": 8.836, "alpha": 71.28, "beta": 87.13, "gamma": 85.51}, "sites": [["Na", "2i", 0.2426, 0.382, 0.1009], ["Na", "2i", 0.2624, 0.153, 0.5052], ["Zr", "2i", 0.2824, 0.791, 0.2714], ["Si", "2i", 0.1806, 0.5618, 0.664], ["Si", "2i", 0.2737, 0.8509, 0.8542], ["O", "2i", 0.0327, 0.0083, 0.7943], ["O", "2i", 0.1036, 0.5042, 0.3235], ["O", "2i", 0.215, 0.6156, 0.8339], ["O", "2i", 0.2084, 0.7801, 0.5137], ["O", "2i", 0.3358, 0.7812, 0.0412], ["O", "2i", 0.3817, 0.3719, 0.6607], ["O", "2i", 0.4781, 0.0691, 0.2521]], "relaxed_in": "r²SCAN", "before_relaxation": {"source": "a measured one from the Crystallography Open Database", "space_group": "P-1", "cell": {"a": 5.42, "b": 6.66, "c": 8.83, "alpha": 72.33, "beta": 87.25, "gamma": 85.75}, "sites": [["Na", "2i", 0.236, 0.374, 0.099], ["Na", "2i", 0.238, 0.201, 0.508], ["Zr", "2i", 0.28, 0.789, 0.271], ["Si", "2i", 0.189, 0.565, 0.664], ["Si", "2i", 0.272, 0.858, 0.854], ["O", "2i", 0.024, 0.003, 0.794], ["O", "2i", 0.105, 0.502, 0.316], ["O", "2i", 0.245, 0.616, 0.831], ["O", "2i", 0.27, 0.8, 0.52], ["O", "2i", 0.324, 0.796, 0.037], ["O", "2i", 0.386, 0.377, 0.66], ["O", "2i", 0.477, 0.057, 0.252]]}}, "values": {"formation_energy_eV_per_atom": -3.004, "energy_above_hull_meV_per_atom": 0, "cohesive_energy_eV_per_atom": 6.09, "band_gap_eV": 5.42, "gap_is_direct": true, "least_direct_gap_eV": 5.42, "density_g_per_cm3": 3.4, "volume_Å3_per_atom": 12.43, "magnetic_order": "none", "dimensions_of_bonding": 3, "is_polar": false, "nearest_neighbours_Å": {"Si–O": 1.6, "Zr–O": 2.06, "Na–O": 2.37}, "neighbours": {"Na1": "8 O at 2.37 to 3.04 Å and 1 Si at 2.92 Å", "Na2": "8 O at 2.43 to 2.93 Å", "Zr": "6 O at 2.06 to 2.14 Å [ZrO₆ octahedron, angles 84 to 99°]", "Si1 and Si2": "4 O at 1.60 to 1.67 Å [SiO₄ tetrahedron, angles 102 to 118°]", "O1 and O5": "1 Si at 1.60 to 1.61 Å, 1 Zr at 2.06 to 2.07 Å (Si–O–Zr 154 to 177°) and 2 Na at 2.59 to 2.94 Å", "O2": "1 Si at 1.63 Å, 1 Zr at 2.10 Å (Si–O–Zr 136°) and 2 Na at 2.42 and 2.47 Å", "O3": "2 Si at 1.67 Å (128° apart) and 3 Na (1 at 2.37, 1 at 2.53 and 1 at 3.04 Å)", "O4": "1 Si at 1.62 Å, 1 Zr at 2.14 Å (Si–O–Zr 125°) and 3 Na (1 at 2.47, 1 at 2.57 and 1 at 2.93 Å)", "O6": "1 Si at 1.60 Å, 1 Zr at 2.06 Å (Si–O–Zr 150°) and 1 Na at 2.43 Å", "O7": "1 Si at 1.63 Å, 1 Zr at 2.14 Å and 3 Na (1 at 2.38, 1 at 2.59 and 1 at 2.67 Å)"}, "shortest_distances_of_other_pairs_Å": {"Si–Si": 3.0, "Na–Na": 3.17, "Zr–Si": 3.35, "Na–Zr": 3.35}, "lowest_mixture_of_other_formulas": [{"formula": "Na8ZrSi6O18", "space_group": "R-3m", "share_of_atoms": 0.458, "formation_energy_eV_per_atom": -2.773, "structure_is_by_analogy": true}, {"formula": "Na4Zr2Si3O12", "space_group": "R-3c", "share_of_atoms": 0.292, "formation_energy_eV_per_atom": -2.984, "structure_is_from": "the Materials Project"}, {"formula": "ZrSiO4", "space_group": "I4_1/amd", "share_of_atoms": 0.25, "formation_energy_eV_per_atom": -3.422, "structure_is_from": "the Materials Project"}], "energy_above_that_mixture_meV_per_atom": -8}, "measured": ["Measured at an unlisted temperature: a = 5.420 Å, b = 6.660 Å, c = 8.830 Å, α = 72.33°, β = 87.25° and γ = 85.75° (Voronkov et al., Journal of Structural Chemistry, 1970; COD 9012687). The relaxed volume is 1.5% smaller. In the measured cell, the relaxed fractional coordinates put the farthest atom 0.38 Å from its measured place.", "Measured: density 3.39 g/cm³ (parakeldyshite, measured specific gravity).", "Measured: density 3.4 g/cm³ (parakeldyshite, synthetic, calculated from X-ray cell).", "Measured: formation enthalpy -865.93 kcal/mol (298 K).", "Measured: volume 12.61 Å³/atom (diffraction)."], "notes_on_the_results": {"notes": ["DFT reaches this structure both by itself and after a learned potential has taken the relaxation's first steps. No distortion of lower symmetry was looked for, except any that an order of spins or orbitals brings, so the crystal may be unstable against one.", "Through its 8 O, Na1 shares faces with 1 Na and 1 Si, edges with 2 Na, 2 Zr and 3 Si, and corners with 4 Na, 1 Zr and 2 Si. Through its 8 O, Na2 shares faces with 1 Na and 1 Zr, edges with 2 Na, 2 Zr and 2 Si, and corners with 4 Na, 1 Zr and 4 Si. Through its 6 O, Zr shares a face with 1 Na, edges with 4 Na, and corners with 2 Na and 6 Si. Through its 4 O, Si1 shares edges with 2 Na, and corners with 5 Na, 3 Zr and 1 Si (Si–O–Si 128°). Through its 4 O, Si2 shares a face with 1 Na, edges with 3 Na, and corners with 1 Na, 3 Zr and 1 Si (Si–O–Si 128°).", "No moments survive from a start with parallel spins.", "The band gap is direct, at Γ."]}, "run_times": {"relaxation_and_ground_state": ["The learned potential PET-MAD, first guess at the structure, which DFT may not use (24 atoms): 13 s on 4 vCPUs (Intel Xeon).", "r²SCAN single point, 3 runs (24 atoms): from 11 s (36 k-points, spin-polarised) to 16 s (144 k-points) on 16 vCPUs (AMD EPYC), summing to 39 s.", "r²SCAN relaxation, 2 runs (24 atoms): 10 s (24 k-points, 6 steps) and 22 s (45 k-points, 7 steps) on 16 vCPUs (AMD EPYC).", "r²SCAN single point with band energies, 2 runs (24 atoms, 45 k-points): 8 s (bands at 7 k-points) and 14 s (bands at 100 k-points) on 16 vCPUs (AMD EPYC).", "Together these used 26 vCPU-minutes."]}}